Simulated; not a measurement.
{"property": "binding energies and charge levels of a defect pair", "host": "4H-SiC", "formula": "SiC", "space_group": "P6_3mc", "defect": "Al on a site of Si next to Ge on a site of Si", "symbol": "Al_Si–Ge_Si", "method": "The defects' values and the gaps are calculated by DFT, and not measured. The main ones are the hybrid HSE06's, with r²SCAN's beside them where those were obtained. The program is the DFT code, a plane-wave PAW code, at 420 eV, with one mean-value k-point in each supercell. In every functional the cell is held at r²SCAN's lattice, and the host's sites and the distances between them are r²SCAN's. At each charge r²SCAN relaxed many starts in the small cell (sites, bonds made or broken, spins and random moves), and the best of those in the main cell. HSE06 then relaxed the best few at the charges that might be stable, with further starts where a carrier might settle on one atom. In the main cell the lowest states' energies add r²SCAN's change from that k-point to a 2×2×2 mesh. Charged cells have Kumagai and Oba's correction (Phys. Rev. B 89, 195205), by our own code, with the static permittivity. Band edges are the perfect crystal's in the same functional, a hybrid's from a coarse mesh plus r²SCAN's change to a fine one, and they aren't shifted to the measured gap. As a check of the size, r²SCAN's lowest structures were relaxed again in the large cell. There is no spin–orbit coupling, dispersion term or vibrational energy. Each run's spin is collinear and fixed. Open shells with no net spin were tried only on dangling bonds in a covalent crystal, or where some moments had turned over by themselves. Holes on separate anions were mostly tried only with parallel spins, so their net spin is undecided.", "known_error": "Against 60 measured levels of pairs, most of them in Si and none a deep one in an oxide, this method's HSE06 missed by 0.09 eV on average and by at most 0.42, so close levels or spins may be in the wrong order, and 14 of the 60 came out metastable or at or beyond a band's edge. Against 18 measured binding energies HSE06 missed by 0.21 eV on average and by at most 0.74, nearly always binding too strongly. Other functionals' values weren't checked against measurements. Levels in wide-gap oxides and nitrides are probably less sure, since they move with the share of exact exchange. The large cell moved about 95% of r²SCAN's levels and bindings by 0.09 eV or less, though it tends to move a layered host's further. Searching 61 defects again, with three times the random moves, found a lower state in HSE06 for 5 of them, by 0.2 to 0.5 eV, and at 7 of 183 stable charges.", "definitions": "The two parts are nearest neighbours of their kinds of site, and an interstitial lies beside its partner or on an atom beside it. A binding energy is the separate parts' energy less the pair's, so it's positive where they attract. At a fixed charge the parts share it in the cheapest way that their counted states allow, which may leave a hole (h⁺) or an electron (e⁻) to the crystal. At a given Fermi level each has its own stable charge, and electrons come and go at that level. A neutral defect is the lowest of its neutral state and its charged ones with their carriers given to the crystal, at the band's edge or self-trapped. Each charge has the lowest sites, shape and spin that were found for it, so a level may join states on unlike sites. Levels are thermodynamic. Stable charges, structures and unlabelled values are HSE06's. A level at or just beyond an edge is of a localised state, and may lie inside the real gap, above all where HSE06's is too narrow. Another functional's values are for the same charges, from its own valence band, and may lie outside its own gap. They're left out where no such state was obtained in it, or its lowest isn't counted. A state isn't counted if a carrier has over 30% of its weight spread on the far half of the atoms, so shallow, hydrogen-like levels are missing, and such a donor or acceptor shows as charged across the gap. Nor is one in which the host breaks down at an extreme charge, by joining its anions with more holes than the parts bring or by further atoms leaving their sites, though most that have a milder charge's shape do count, as do most pairs with v_O at +2. Such states weren't searched in full. A state's energy is its cell's less the perfect cell's, with its electrons exchanged at the valence band's top and no reservoir for its atoms. Its nearest atoms are in Å from its middle. An atom's moment is the spin in its share of the cell, which can be a neighbour's dangling bond's. A small v is a vacancy.", "notes_with_values_in_HSE06_unless_they_name_another_method": [], "band_gap_eV": {"HSE06": 3.14, "r2SCAN": 2.6}, "binding_energies": {"at_fixed_charge": [{"reaction": "Al_Si(0) + Ge_Si(0) → Al_Si–Ge_Si(0)", "binding_eV": {"HSE06": 0.0}}, {"reaction": "Al_Si(-1) + Ge_Si(0) → Al_Si–Ge_Si(-1)", "binding_eV": {"HSE06": -0.05, "r2SCAN": -0.05, "r2SCAN_in_the_large_cell": -0.04}}], "by_fermi_level_in_HSE06": [{"fermi_level": "the valence band's top", "reaction": "Al_Si(0) + Ge_Si(0) → Al_Si–Ge_Si(0)", "binding_eV": {"HSE06": 0.0}}, {"fermi_level": "mid-gap", "reaction": "Al_Si(-1) + Ge_Si(0) → Al_Si–Ge_Si(-1)", "binding_eV": {"HSE06": -0.05}}, {"fermi_level": "the conduction band's bottom", "reaction": "Al_Si(-1) + Ge_Si(0) → Al_Si–Ge_Si(-1)", "binding_eV": {"HSE06": -0.05}}], "between_neutral_defects_in_HSE06": {"binding_eV": {"HSE06": 0.0}, "with_their_carriers_in_the_crystal": []}, "further_apart_in_r2SCAN": {"charge": -1, "about": "Some pairings beyond nearest neighbours, on the nearest pair's kinds of site, each relaxed once at its spin, with no search. A negative energy means that it's bound more strongly.", "pairings": [{"sites_apart_Å": 4.36, "energy_above_the_nearest_pair_eV": {"r2SCAN": -0.06}}, {"sites_apart_Å": 4.36, "energy_above_the_nearest_pair_eV": {"r2SCAN": -0.05}}]}}, "stable_charges_in_HSE06": [0, -1], "charge_transition_levels": [{"transition": "(0/-1)", "above_valence_band_eV": {"HSE06": 0.21, "r2SCAN": 0.1}, "below_conduction_band_in_HSE06_eV": 2.93}], "parts_alone": {"Al_Si": {"stable_charges_in_HSE06": [0, -1], "charge_transition_levels": [{"transition": "(0/-1)", "above_valence_band_eV": {"HSE06": 0.16}, "below_conduction_band_in_HSE06_eV": 2.98}]}, "Ge_Si": {"stable_charges_in_HSE06": [0], "charge_transition_levels": []}}, "states": [{"method": "HSE06, with r²SCAN's change to the finer mesh in its energy", "charge": 1, "stable_for_fermi_levels_eV": null, "net_spin_μB": 0, "structure": "One Al lies on a 4-fold site of Si, with 4 C at 1.96 to 2.02 Å. One Ge lies on a 4-fold site of Si, with 4 C at 1.92 to 1.98 Å. Those two atoms are 3.14 Å apart.", "energy_eV": {"HSE06": -3557.364}, "of_which_Kumagai_Oba_correction_eV": 0.125}, {"method": "HSE06, with r²SCAN's change to the finer mesh in its energy", "charge": 0, "stable_for_fermi_levels_eV": [0.0, 0.21], "net_spin_μB": 1, "structure": "One Al lies on a 4-fold site of Si, with 4 C at 1.96 to 2.02 Å. One Ge lies on a 4-fold site of Si, with 4 C at 1.95 to 1.97 Å. Those two atoms are 3.07 Å apart. Its largest moments, in μB, are 0.21 on C and 0.15 on C.", "energy_eV": {"HSE06": -3557.549}, "of_which_Kumagai_Oba_correction_eV": 0, "nearest_atoms": ["Al -0.78 1.32 0.01", "Ge 0.78 -1.32 -0.01", "C 0.88 0.49 -0.71", "C -0.81 -2.24 -0.67", "C 0.79 -1.33 1.95", "C -2.37 0.41 -0.68", "C -0.75 1.33 1.97", "C 2.39 -2.25 -0.67", "C -0.74 3.22 -0.69"], "next_state_found": {"method": "HSE06, with r²SCAN's change to the finer mesh in its energy", "higher_by_eV": {"HSE06": 0.03}, "net_spin_μB": 1, "structure": "One Al lies on a 4-fold site of Si, with 4 C at 1.96 to 2.03 Å. One Ge lies on a 4-fold site of Si, with 4 C at 1.93 to 1.96 Å. Those two atoms are 3.14 Å apart. Its largest moments, in μB, are 0.23 on C."}}, {"method": "HSE06, with r²SCAN's change to the finer mesh in its energy", "charge": -1, "stable_for_fermi_levels_eV": [0.21, 3.14], "net_spin_μB": 0, "structure": "One Al lies on a 4-fold site of Si, with 4 C at 1.96 to 1.98 Å. One Ge lies on a 4-fold site of Si, with 4 C at 1.92 to 1.97 Å. Those two atoms are 3.09 Å apart.", "energy_eV": {"HSE06": -3557.335}, "of_which_Kumagai_Oba_correction_eV": 0.133, "nearest_atoms": ["Al -0.78 1.33 0.00", "Ge 0.78 -1.33 0.00", "C 0.84 0.46 -0.68", "C 2.37 -2.27 -0.65", "C -0.83 -2.26 -0.65", "C -0.77 3.19 -0.66", "C 0.77 -1.34 1.96", "C -2.38 0.39 -0.66", "C -0.77 1.32 1.99"], "next_state_found": {"method": "HSE06, with r²SCAN's change to the finer mesh in its energy", "higher_by_eV": {"HSE06": 0.03}, "net_spin_μB": 0, "structure": "One Ge lies on a 4-fold site of Si, with 4 C at 1.92 to 1.96 Å. One Al lies on a 4-fold site of Si, with 4 C at 1.97 to 1.98 Å. Those two atoms are 3.10 Å apart."}}], "search": {"charges_tried": [-3, -2, -1, 0, 1, 2, 3], "r2SCAN_relaxations_in_the_small_cell": 333, "r2SCAN_relaxations_in_the_main_cell": 18, "HSE06_relaxations": 10}, "host_crystal": {"lattice": "relaxed in r²SCAN", "primitive_cell_Å": ["3.0775 0.0000 0.0000", "-1.5388 2.6652 0.0000", "0.0000 0.0000 10.0765"], "atoms_Å": ["Si 0.0000 0.0000 10.0762", "Si 0.0000 0.0000 5.0380", "Si 0.0000 1.7768 2.5194", "Si 1.5388 0.8884 7.5577", "C 0.0000 0.0000 1.8885", "C 0.0000 0.0000 6.9268", "C 0.0000 1.7768 4.4143", "C 1.5388 0.8884 9.4526"], "static_permittivity_in_r2SCAN_xx_yy_zz": [9.7, 9.7, 10.4], "supercells": {"small": {"atoms": 96, "nearest_image_Å": 10.7}, "main": {"atoms": 160, "nearest_image_Å": 12.3, "matrix": [[0, 4, 0], [2, -1, -1], [-5, -2, 0]], "k_point": [0.188, 0.145, 0.25]}, "large": {"atoms": 320, "nearest_image_Å": 15.9}}}, "run_times": ["search of many r²SCAN relaxations, four at a time, in the small cell, 10 runs (96 atoms): 342 to 912 s each on 16 vCPUs (AMD EPYC, Intel Xeon).", "r²SCAN relaxation, in the main cell, 23 runs: 28 to 85 s each on 8 vCPUs (AMD EPYC, Intel Xeon).", "HSE06 band edges, in the primitive cell (8 atoms): 8 s on 32 vCPUs (AMD EPYC).", "r²SCAN band edges, in the primitive cell, 2 runs (8 atoms): 6 to 10 s each on 32 vCPUs (AMD EPYC).", "HSE06 relaxation, in the main cell, 11 runs: 5 to 11 s each on one H100.", "r²SCAN single point, in the main cell on 2×2×2 k-points, 23 runs: 31 to 94 s each on 16 vCPUs (AMD EPYC).", "r²SCAN single point, in the main cell, 9 runs: 21 to 42 s each on 8 vCPUs (AMD EPYC).", "r²SCAN relaxation, in the large cell: 31 s on 32 vCPUs (AMD EPYC).", "r²SCAN relaxation, in the large cell, 3 runs: 4 to 6 s each on one H100."]}